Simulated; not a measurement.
{"film": "amorphous Ga–Zn oxide (Ga:Zn = 1:1)", "defect": "one added H", "series": "Added H atoms in amorphous Ga–Zn oxide (Ga:Zn = 1:1), from site to site", "method": "Plane-wave PAW DFT in our DFT code, at the one k-point (¼, ¼, ¼) and at the film's own fixed lattice. r²SCAN found the structures, with the middle of a smooth cutoff at 330 eV in the searches and then at 540 eV. HSE06, DD-PBE0 and HISS are single points at those structures, at 510 eV. DD-PBE0 has 1/ε∞ = 0.306 of exact exchange, by the film's calculated ε∞, and HISS is a double range-separated hybrid. An even number of electrons was relaxed without spin, and then tested for a lower magnetic state in r²SCAN, but in the hybrids only at saddles with a narrow gap. \"HSE06, relaxed\" is no single point, but has each structure converged again in HSE06. At each charge DFT relaxed starting structures about the site, and for a full shell that stayed there a learned potential proposed more. The lowest form at the site was taken, which needn't be the lowest in the cell. Where hops were searched, it then settled, step by step, into any lower minimum that it reaches with its electrons kept, either over less than 0.2 eV or, if that minimum is no hop away, by a way no higher than its lowest hop. Values are for the settled form unless they say otherwise. H was searched throughout one sphere, of radius 3.5 Å about an O, so its forms lie at different places. At +1 it's a hydroxyl. At −1 it was searched as H⁻ on metal, and separately as a hydroxyl beside two electrons that metals trap within 4.2 Å of the H, and a level takes the lower of those in each method unless it says otherwise. That second search mostly began by drawing two metals together as the O between them made way. It had no learned potential, hops or settling, so how fast its form arises is unknown, and charge 0 wasn't started from it. A hop moves an O or H by over 1.5 Å to another site, or changes what an H is bonded to. It keeps any trapped electrons at every minimum and saddle on its way, and in r²SCAN has a barrier back of at least 0.15 eV. Its barrier is r²SCAN's highest saddle over the start, with no zero-point energy or correction for images. Where it has several, those within 0.1 eV of that one were tested too, and some lower ones, as where its prefactor is large. Its rate adds the waiting time over any of them that lengthens the wait by a quarter or more in some method. An untested one may still be the slowest. A rate is along that one way, and counts no time in any minimum but the start. A hop's end may fall further. A single hop may be undone, so these aren't the activation energies of diffusion. Climbing-image nudged elastic bands (NEBs) ran towards the likeliest neighbouring minima. A saddle was sought at each hump, and any that converged was relaxed down both sides, until saddles, or NEBs with no hump, joined the two ends, or a few rounds had run. The lowest hops found are given, with each sort of end in turn. Rates are from harmonic transition-state theory with quantum modes and no thermal expansion, times Skodje and Truhlar's tunnelling factor for a parabolic barrier. A prefactor is one saddle's rate divided by exp(−barrier/kT), so it includes the zero-point energy, which the barrier leaves out. Every method's rate has r²SCAN's prefactor, in which any other mode within 15 cm⁻¹ of zero counts as 15. The modes are the whole cell's, at the lower cutoff. Structures and charges are r²SCAN's. In, Ga and Zn count as bonded to O within 2.65, 2.35 and 2.5 Å, and to H within 2.45, 2.2 and 2.25. A bond to O is broken or made if it passes that by 0.15 Å on both sides. Coordinates are in Å from the O, the vacant site, the H or the middle of two H.", "film's_making": "The film is modelled by 8 cubic, periodic and stoichiometric cells of 162 atoms, with no surface and no hydrogen of their own. A learned potential cooled each from a melt, at 10 K/ps from 1,900 to 700 K, at no pressure. r²SCAN relaxed the cells to zero pressure, though a cube keeps a shear stress of about 1 GPa, and aged them: it put a vacancy (neutral, and +2) or a proton at each O, or a hydride beside each metal atom, relaxed, undid that and relaxed again, and kept any form that was over 0.04 eV lower with no O–O or metal–metal bond. A wider search can still find lower ones. A sputtered or ALD film isn't made so, and its structure may differ.", "known_errors": "At 34 sites r²SCAN's search was repeated with twice the effort and another seed. Of their 50 lowest barriers, 37 stayed within 0.05 eV. The rest moved by a median of 24%, and three several-fold, mostly as the defect began in another form. At the full cutoff and with opposite finite differences, 12 hops' r²SCAN prefactors moved by 0.08 of a decade (root mean square; 20%), but the harmonic approximation itself wasn't tested. Converged again in cells eight times as large, in r²SCAN at the lower cutoff, 61 barriers moved by 0.10 eV (root mean square; 12% of their mean), and most where the defect rearranges the film widely. Nine more had saddles whose filled level lay over r²SCAN's conduction edge or within 0.3 eV of it, and at least four of those ionised. Even with their electrons kept at the defect, the nine fell by 25% on average (17% in HSE06 at those structures), and two by over 75%. At the same structures, 31 r²SCAN barriers differed in VASP by 0.05 eV (root mean square; 6%). Against the RPA at the same structures, 36 barriers of defects with H were on average 12% lower in r²SCAN, and 7 to 8% in HSE06 and DD-PBE0, while HISS's scattered by 12%. For 24 of bare vacancies, the root mean square difference was 5% in HSE06 and DD-PBE0, 10% in r²SCAN and 14% in HISS. ", "lab_check": "We found no measurement of single hops in a film, or of H⁻'s, so only H⁺'s long-range diffusion was tested. For H⁺ in crystalline In₂O₃, HSE06's diffusivity at 450 °C was 6 times the measured one, within our bar of 30 times, but its activation energy was 44% (0.21 eV) too high, which misses our bar of 25%. In amorphous InGaZnO₄, HSE06's diffusivity (a geometric mean of eight cells) was off from four measured ones by a factor of 12 (from the logarithms' root mean square), within the bar of 30, being about 12 times too low at 100 °C and 19 times too high at 400. Its activation energy was 54% (0.44 eV) over the slope through those four, which misses the bar of 25%, and the other methods' were 46 to 68% over. The search was widened after the first comparison, in which HSE06 had a factor of 14 and 61%. The four are from one study, by way of a later paper's figure, of films rich in H whose ratio we took to be 1:1:1, and don't lie on one line: deuterium's slope up to 200 °C is 0.89 eV, and H's from 300 °C is 1.29. In crystalline ZnO, where we set no bar as measured slopes disagree, HSE06's diffusivity at 300 °C was about 85 times two measured ones, which traps may lower. Models of films' anneals and transistors' drift that were built on like calculations have missed their tests against measurements.", "cell": {"atoms": "Ga36 Zn36 O90", "side_Å": 12.61, "film's_density_g/cm³": 5.17}, "site": "cell 1, site 151, an O that was chosen at random, apart from its cell's others", "charges": [{"charge": "+1", "start": {"hydrogen_is": "a hydroxyl", "hydrogen": [{"nearest_O_Å": 0.97, "next_O_Å": 2.48, "between_those_O_Å": 2.98, "nearest_O's_metals": "Zn at 1.95 Å (4 O), Zn at 1.95 Å (4 O), Zn at 2.35 Å (4 O)", "Bader_charge_e": 0.59}]}, "search": "19 relaxations at neighbouring places, 26 NEBs and 35 saddles", "hops": [{"hop": "the proton moves to another O", "saddles_on_the_way": 1, "H_moves_Å": [1.84], "film's_change": {"furthest_move": "Zn by 0.44 Å"}, "saddle": {"its_unstable_mode_moves_most": "H", "hydrogen": [{"nearest_O_Å": 1.17, "next_O_Å": 1.31, "between_those_O_Å": 2.39, "nearest_O's_metals": "Ga at 1.88 Å (4 O), Zn at 1.96 Å (4 O), Zn at 2.06 Å (4 O)", "Bader_charge_e": 0.62}], "atoms_within_3.5_Å_of_the_moving_H_xyz": "H 0.00 0.00 0.00; O 1.05 -0.32 -0.41; O -0.90 -0.08 0.95; Zn 1.23 0.20 1.57; Zn 0.53 -2.21 -0.40; Zn -2.14 -1.35 0.26; O 1.17 2.07 1.34; Ga 2.39 0.11 -1.65; O -1.29 -2.51 -1.00; Zn -1.54 0.54 2.66; O 1.80 -1.16 2.74; O 1.36 0.37 -3.20", "imaginary_wavenumber_cm⁻¹": 1062}, "end": {"hydrogen_is": "a hydroxyl", "hydrogen": [{"nearest_O_Å": 0.97, "next_O_Å": 2.51, "between_those_O_Å": 2.75, "nearest_O's_metals": "Ga at 1.90 Å (4 O), Zn at 2.02 Å (4 O), Zn at 2.10 Å (4 O)", "Bader_charge_e": 0.6}]}, "end_over_the_start_eV": {"r²SCAN": 0.13, "HSE06": 0.15, "DD-PBE0": 0.15, "HISS": 0.16, "HSE06, relaxed": 0.15}, "barrier_eV": {"r²SCAN": 0.65, "HSE06": 0.68, "DD-PBE0": 0.72, "HISS": 0.81, "HSE06, relaxed": 0.68}, "barrier's_range_across_methods": {"eV": 0.15, "percent_of_their_mean": 22}, "zero-point_change_eV": -0.15, "rates": {"100 °C": {"prefactor_THz": 1100.0, "log10_of_the_rate_per_second": {"r²SCAN": 6.2, "HSE06": 5.8, "DD-PBE0": 5.2, "HISS": 4.1, "HSE06, relaxed": 5.8}, "range_in_decades": 2.1, "H's_rate_over_D's": 5.7}, "250 °C": {"prefactor_THz": 230.0, "log10_of_the_rate_per_second": {"r²SCAN": 8.1, "HSE06": 7.8, "DD-PBE0": 7.4, "HISS": 6.6, "HSE06, relaxed": 7.8}, "range_in_decades": 1.5, "H's_rate_over_D's": 3.3}, "400 °C": {"prefactor_THz": 110.0, "log10_of_the_rate_per_second": {"r²SCAN": 9.1, "HSE06": 8.9, "DD-PBE0": 8.6, "HISS": 8.0, "HSE06, relaxed": 8.9}, "range_in_decades": 1.2, "H's_rate_over_D's": 2.6}}}, {"hop": "the proton moves to another O", "saddles_on_the_way": 1, "H_moves_Å": [1.82], "film's_change": {"furthest_move": "Zn by 0.45 Å"}, "saddle": {"its_unstable_mode_moves_most": "H", "hydrogen": [{"nearest_O_Å": 1.212, "next_O_Å": 1.29, "between_those_O_Å": 2.42, "nearest_O's_metals": "Ga at 1.88 Å (4 O), Zn at 2.05 Å (4 O), Zn at 2.07 Å (4 O)", "Bader_charge_e": 0.61}], "atoms_within_3.5_Å_of_the_moving_H_xyz": "H 0.00 0.00 0.00; O 0.98 0.67 0.24; O -0.70 -1.08 0.15; Zn 1.41 -1.35 0.37; Zn -1.41 -0.72 1.89; Ga 0.84 1.38 1.97; O -1.55 1.96 -0.95; O 1.53 -1.77 -1.46; O 0.13 0.00 2.92; Zn 2.13 1.76 -1.07; Zn -1.79 -2.42 -0.71; Ga -1.81 2.42 0.79; O -2.50 0.96 1.65; Zn -2.85 0.65 -1.42; O -0.29 2.88 1.73", "imaginary_wavenumber_cm⁻¹": 1183}, "end": {"hydrogen_is": "a hydroxyl", "hydrogen": [{"nearest_O_Å": 0.985, "next_O_Å": 1.95, "between_those_O_Å": 2.88, "nearest_O's_metals": "Ga at 1.92 Å (4 O), Zn at 2.12 Å (4 O), Zn at 2.13 Å (4 O)", "Bader_charge_e": 0.61}]}, "end_over_the_start_eV": {"r²SCAN": 0.28, "HSE06": 0.29, "DD-PBE0": 0.31, "HISS": 0.32, "HSE06, relaxed": 0.29}, "barrier_eV": {"r²SCAN": 0.77, "HSE06": 0.8, "DD-PBE0": 0.83, "HISS": 0.89, "HSE06, relaxed": 0.8}, "barrier's_range_across_methods": {"eV": 0.12, "percent_of_their_mean": 15}, "zero-point_change_eV": -0.13, "rates": {"100 °C": {"prefactor_THz": 910.0, "log10_of_the_rate_per_second": {"r²SCAN": 4.5, "HSE06": 4.2, "DD-PBE0": 3.7, "HISS": 2.9, "HSE06, relaxed": 4.2}, "range_in_decades": 1.6, "H's_rate_over_D's": 6.7}, "250 °C": {"prefactor_THz": 180.0, "log10_of_the_rate_per_second": {"r²SCAN": 6.8, "HSE06": 6.6, "DD-PBE0": 6.2, "HISS": 5.7, "HSE06, relaxed": 6.5}, "range_in_decades": 1.2, "H's_rate_over_D's": 3.5}, "400 °C": {"prefactor_THz": 81.0, "log10_of_the_rate_per_second": {"r²SCAN": 8.1, "HSE06": 7.9, "DD-PBE0": 7.7, "HISS": 7.2, "HSE06, relaxed": 7.9}, "range_in_decades": 0.9, "H's_rate_over_D's": 2.6}}}, {"hop": "the proton moves to another O", "saddles_on_the_way": 2, "H_moves_Å": [3.71], "film's_change": {"furthest_move": "Zn by 1.25 Å", "move_over_0.5_Å": "4 Zn and 4 O", "bonds_broken": "3 Zn–O", "bonds_made": "2 Zn–O"}, "saddle": {"its_unstable_mode_moves_most": "H", "hydrogen": [{"nearest_O_Å": 1.171, "next_O_Å": 1.31, "between_those_O_Å": 2.47, "nearest_O's_metals": "Ga at 1.84 Å (4 O), Ga at 1.90 Å (4 O)", "Bader_charge_e": 0.62}], "atoms_within_3.5_Å_of_the_moving_H_xyz": "H 0.00 0.00 0.00; O 0.64 -0.98 0.01; O -0.56 1.18 0.12; Ga 1.28 -0.60 1.75; Zn -2.03 0.72 -0.98; Zn 1.28 2.11 -0.14; O 2.00 1.03 1.36; Zn 0.43 0.25 -2.67; O -1.32 -0.33 -2.43; Ga 0.68 -2.68 -0.69; O -0.21 -0.95 2.74; O 1.47 1.61 -1.97; Zn -1.22 2.43 1.50; Zn -2.06 -1.03 2.16", "imaginary_wavenumber_cm⁻¹": 871}, "end": {"hydrogen_is": "a hydroxyl", "hydrogen": [{"nearest_O_Å": 0.988, "next_O_Å": 1.83, "between_those_O_Å": 2.76, "nearest_O's_metals": "Ga at 1.92 Å (4 O), Ga at 1.92 Å (4 O)", "Bader_charge_e": 0.62}]}, "end_over_the_start_eV": {"r²SCAN": 0.56, "HSE06": 0.59, "DD-PBE0": 0.62, "HISS": 0.59, "HSE06, relaxed": 0.58}, "barrier_eV": {"r²SCAN": 0.93, "HSE06": 0.98, "DD-PBE0": 1.02, "HISS": 1.06, "HSE06, relaxed": 0.98}, "barrier's_range_across_methods": {"eV": 0.13, "percent_of_their_mean": 13}, "zero-point_change_eV": -0.14, "rates": {"100 °C": {"prefactor_THz": 1000.0, "log10_of_the_rate_per_second": {"r²SCAN": 2.5, "HSE06": 1.8, "DD-PBE0": 1.3, "HISS": 0.7, "HSE06, relaxed": 1.8}, "range_in_decades": 1.8, "H's_rate_over_D's": 4.9}, "250 °C": {"prefactor_THz": 270.0, "log10_of_the_rate_per_second": {"r²SCAN": 5.5, "HSE06": 5.0, "DD-PBE0": 4.6, "HISS": 4.2, "HSE06, relaxed": 5.0}, "range_in_decades": 1.3, "H's_rate_over_D's": 3.1}, "400 °C": {"prefactor_THz": 140.0, "log10_of_the_rate_per_second": {"r²SCAN": 7.2, "HSE06": 6.8, "DD-PBE0": 6.5, "HISS": 6.2, "HSE06, relaxed": 6.8}, "range_in_decades": 1.0, "H's_rate_over_D's": 2.5}}}]}, {"charge": "−1", "start": {"hydrogen_is": "H on metal", "hydrogen": [{"nearest_O_Å": 2.542, "its_metals": "Zn at 1.65 Å (3 O), Zn at 1.89 Å (4 O)", "Bader_charge_e": -0.45}]}, "search": "22 relaxations at neighbouring places, 16 NEBs and 22 saddles", "ionising": "It can give electrons to the conduction band, as it becomes a hydroxyl. In r²SCAN the lowest such way found has its top 1.36 eV over the start. That is only an upper bound, and has no rate, since the band lies well over its true edge at this k-point.", "hops": [{"hop": "H moves among the metals", "saddles_on_the_way": 1, "H_moves_Å": [2.45], "film's_change": {"furthest_move": "Zn by 1.08 Å", "move_over_0.5_Å": "2 Zn and 3 O", "bonds_made": "1 Zn–O"}, "saddle": {"its_unstable_mode_moves_most": "H", "hydrogen": [{"nearest_O_Å": 2.421, "its_metals": "Zn at 1.65 Å (3 O), Ga at 2.10 Å (4 O)", "Bader_charge_e": -0.43}], "atoms_within_3.5_Å_of_the_moving_H_xyz": "H 0.00 0.00 0.00; Zn 0.98 -1.32 -0.05; Ga -0.62 1.47 1.38; O 1.11 1.92 0.97; Zn -1.93 -1.06 -1.03; O -0.90 -2.29 0.26; O -1.51 0.60 -1.92; O -1.56 0.02 2.18; O 2.69 -0.41 0.24; Ga -1.30 -1.77 1.98; Ga 2.36 0.56 1.74; Zn 1.85 2.29 -0.73; O -2.17 2.10 0.45; O 1.40 -0.32 2.97", "imaginary_wavenumber_cm⁻¹": 124}, "end": {"hydrogen_is": "H on metal", "hydrogen": [{"nearest_O_Å": 2.376, "its_metals": "Ga at 1.59 Å (4 O)", "Bader_charge_e": -0.43}]}, "end_over_the_start_eV": {"r²SCAN": 0.65, "HSE06": 0.67, "DD-PBE0": 0.69, "HISS": 0.76, "HSE06, relaxed": 0.68}, "barrier_eV": {"r²SCAN": 0.97, "HSE06": 0.99, "DD-PBE0": 1.0, "HISS": 1.04, "HSE06, relaxed": 0.99}, "barrier's_range_across_methods": {"eV": 0.07, "percent_of_their_mean": 7}, "zero-point_change_eV": -0.01, "rates": {"100 °C": {"prefactor_THz": 12.0, "log10_of_the_rate_per_second": {"r²SCAN": 0.0, "HSE06": -0.3, "DD-PBE0": -0.5, "HISS": -0.9, "HSE06, relaxed": -0.3}, "range_in_decades": 0.9, "H's_rate_over_D's": 1.1}, "250 °C": {"prefactor_THz": 12.0, "log10_of_the_rate_per_second": {"r²SCAN": 3.8, "HSE06": 3.5, "DD-PBE0": 3.4, "HISS": 3.1, "HSE06, relaxed": 3.5}, "range_in_decades": 0.7, "H's_rate_over_D's": 1.1}, "400 °C": {"prefactor_THz": 12.0, "log10_of_the_rate_per_second": {"r²SCAN": 5.8, "HSE06": 5.7, "DD-PBE0": 5.6, "HISS": 5.3, "HSE06, relaxed": 5.6}, "range_in_decades": 0.5, "H's_rate_over_D's": 1.1}}}, {"hop": "H moves among the metals", "saddles_on_the_way": 3, "H_moves_Å": [3.94], "film's_change": {"furthest_move": "Zn by 1.03 Å", "move_over_0.5_Å": "1 Zn and 4 O", "bonds_broken": "1 Ga–O", "bonds_made": "1 Zn–O"}, "saddle": {"its_unstable_mode_moves_most": "O", "hydrogen": [{"nearest_O_Å": 2.348, "its_metals": "Ga at 1.66 Å (4 O), Zn at 2.24 Å (3 O)", "Bader_charge_e": -0.46}], "moving_O's_metals": "Ga at 1.90 Å (4 O), Ga at 1.91 Å (4 O), Zn at 1.91 Å (3 O)", "atoms_within_3.5_Å_of_the_moving_O_xyz": "O 0.00 0.00 0.00; Ga 1.20 -1.37 0.54; Ga -1.91 -0.08 -0.03; Zn 0.55 0.39 -1.79; H -1.67 0.48 -1.58; O 2.27 -0.07 1.34; Zn 1.02 1.19 2.29; O 1.38 -2.21 -1.07; O -2.28 0.66 1.71; O 0.34 -2.37 1.75; O 2.61 0.21 -1.75; O -2.61 -1.74 0.70; Ga 3.13 0.75 -0.08", "imaginary_wavenumber_cm⁻¹": 51}, "end": {"hydrogen_is": "H on metal", "hydrogen": [{"nearest_O_Å": 2.556, "its_metals": "Ga at 1.55 Å (3 O)", "Bader_charge_e": -0.38}]}, "end_over_the_start_eV": {"r²SCAN": 0.51, "HSE06": 0.51, "DD-PBE0": 0.52, "HISS": 0.54, "HSE06, relaxed": 0.51}, "barrier_eV": {"r²SCAN": 1.0, "HSE06": 1.03, "DD-PBE0": 1.05, "HISS": 1.13, "HSE06, relaxed": 1.03}, "barrier's_range_across_methods": {"eV": 0.13, "percent_of_their_mean": 12}, "zero-point_change_eV": -0.01, "other_saddles_that_slow_it": [{"over_r²SCAN's_highest_eV": {"r²SCAN": -0.09, "HSE06": -0.08, "DD-PBE0": -0.11, "HISS": -0.17}, "imaginary_wavenumber_cm⁻¹": 27, "zero-point_change_eV": 0.0, "prefactor_THz": {"100 °C": 1.5, "250 °C": 1.6, "400 °C": 1.6}}], "rates": {"100 °C": {"prefactor_THz": 4.6, "log10_of_the_rate_per_second": {"r²SCAN": -0.9, "HSE06": -1.3, "DD-PBE0": -1.5, "HISS": -2.6, "HSE06, relaxed": -1.4}, "range_in_decades": 1.6, "H's_rate_over_D's": 1.0}, "250 °C": {"prefactor_THz": 4.5, "log10_of_the_rate_per_second": {"r²SCAN": 2.9, "HSE06": 2.6, "DD-PBE0": 2.5, "HISS": 1.8, "HSE06, relaxed": 2.6}, "range_in_decades": 1.1, "H's_rate_over_D's": 1.0}, "400 °C": {"prefactor_THz": 4.4, "log10_of_the_rate_per_second": {"r²SCAN": 5.0, "HSE06": 4.7, "DD-PBE0": 4.7, "HISS": 4.1, "HSE06, relaxed": 4.7}, "range_in_decades": 0.8, "H's_rate_over_D's": 1.0}}, "notes": ["Its rates, and H's over D's (in r²SCAN), count the other saddle given too, while the barrier and the prefactor beside them are those of r²SCAN's highest alone. A height over it is from single points at both saddles, as the search left them, with spin tested only at a narrow gap. Relaxed HSE06 takes HSE06's."]}]}], "note_on_the_runs": "A run of rough relaxations has up to four, with the time of all and the steps of the longest.", "run_times": ["rough r²SCAN relaxations of a search, in our DFT code, 12 runs (163 atoms): 189 to 1,414 s each on 4 vCPUs (AMD EPYC, Intel Xeon).", "rough r²SCAN bands, with their saddles and descents, in our DFT code, 42 runs (163 atoms): 421 to 6,214 s each on 4 vCPUs (AMD EPYC, Intel Xeon).", "r²SCAN saddle search and single point, in our DFT code, 6 runs (163 atoms): 157 to 402 s each on 8 vCPUs (AMD EPYC, Intel Xeon).", "single points in HSE06, DD-PBE0, HISS, with the search for lower states, in our DFT code, 10 runs (163 atoms): 39 to 69 s each on one H100.", "HSE06 saddle search and single point, in our DFT code, 5 runs (163 atoms): 25 to 39 s each on one H100.", "r²SCAN relaxation and single point, in our DFT code, 5 runs (163 atoms): 124 to 365 s each on 8 vCPUs (AMD EPYC, Intel Xeon).", "HSE06 relaxation and single point, in our DFT code, 5 runs (163 atoms): 21 to 28 s each on one H100.", "the whole cell's rough r²SCAN force constants, by finite differences, in our DFT code, 8 runs (163 atoms): 154 to 202 s each on one H100.", "single points in r²SCAN, HSE06, DD-PBE0, HISS, with the search for lower states, in our DFT code, 2 runs (163 atoms): 49 to 61 s each on one H100."]}